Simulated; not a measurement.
{"formula": "La6P5F", "space_group": "C2/m", "property": "surface energy and work function", "of": {"face": "(1 3 1)", "termination": "La6P5F, with La6P5F at 2.97 Å beneath it as cut"}, "method": {"name": "r²SCAN+rVV10 on a slab", "program": "dft", "known_error": "In our r²SCAN tests, work functions were 0.2 eV too low on average and up to 0.7 (37 faces of 16 crystals), and five elements' mean surface energies within 21% of measurement; compounds' are untested."}, "notes": ["The surface stress is rough: in our test on one face of a metal, it went from 0.8 to 1.9 N/m with the mesh and the thickness.", "The cut breaks 9.4 La–P (2.95 to 2.98 Å) and 1.9 La–F (2.98 Å) bonds per nm², for the two new faces together.", "The slab is bare and stoichiometric. A learned potential (PET-OMat) chose its cut and starting positions, from which r²SCAN+rVV10 relaxed it, with its middle held. A reconstruction may have been missed, and no other thickness was tried."], "values": {"surface_energy_J_per_m2": 0.82, "work_function_eV": 2.81, "tensile_surface_stress_averaged_over_directions_N_per_m": 0.7, "outer_atoms_move_out_from_slab_middle_A": {"La": {"least": -0.27, "greatest": -0.05}, "P": 0.03, "F": -0.33}}, "structure": {"cell": {"a": 7.28, "b": 12.608, "c": 7.281, "beta": 109.53}, "sites": [["La", "4i", 0.2482, 0, 0.7528], ["La", "8j", 0.2491, 0.1675, 0.2496], ["P", "2a", 0, 0, 0], ["P", "4g", 0, 0.3319, 0], ["P", "4h", 0, 0.1665, 0.5], ["F", "2d", 0, 0.5, 0.5]], "relaxed_in": "r²SCAN+rVV10", "starting_structure": "a calculated one from the Alexandria database", "slab": {"atoms": 48, "thickness_A": 11.9, "surface_cell": {"a": 9.4, "b": 11.89, "gamma": 71.5}}}, "ground_state": {"method": "r²SCAN+rVV10", "program": "dft", "energy_above_hull_meV_per_atom": 6, "magnetic_order": "none"}, "run_times": {"this_property": ["The learned potential PET-OMat, first guess at the structure, which DFT may not use (12 atoms): 11 s on 4 vCPUs (AMD EPYC).", "The learned potential PET-OMat, screening and relaxations of candidate slabs, 3 runs (at most 112 atoms): from 75 s (1 face) to 5.7 min (17 faces) on 16 vCPUs (AMD EPYC), summing to 8.4 min.", "r²SCAN+rVV10 relaxation in a fixed cell, 3 runs (48 atoms, cell with vacuum): from 94 s (15 k-points, 6 steps) to 3.5 min (16 k-points, 7 steps) on 16 vCPUs (Intel Xeon), summing to 6.7 min.", "r²SCAN+rVV10 single point, 6 runs: from 76 s (48 atoms, 35 k-points, cell with vacuum) to 4.0 min (48 atoms, 40 k-points, cell with vacuum) on 16 vCPUs (Intel Xeon), summing to 14 min.", "Together these used 7.9 vCPU-hours.", "These runs were for 3 cuts of its faces together."]}}